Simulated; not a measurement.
{"formula": "Ni2Ge", "space_group": "P4/nmm", "property": "plasma frequency and Fermi velocity", "method": {"name": "r²SCAN", "program": "The DFT code and BoltzTraP2 26.3.1", "known_error": "In our tests on 28 metals, its plasma frequencies missed the measured ones by 13% in the median and were mostly too high, most of all in the magnets Fe and FeSn, at 1.7 and 2.6 times the measured."}, "notes": ["BoltzTraP2 interpolated the bands from 252 irreducible k-points. The sums over the Fermi surface are at 300 K, without spin–orbit coupling. The plasma frequency is Drude's, unscreened. All electrons are taken to have one mean free path λ, which isn't calculated. Correlations that make electrons heavier are left out."], "caution": "The crystal's structure or ground state is in some doubt; see the notes after the results.", "values": {"plasma_frequency_eV": 3.13, "rms_fermi_velocity_1e5_m_per_s": 3.94, "resistivity_times_mean_free_path_1e-16_ohm_m2": 23.3, "lowest_plasma_frequency_eV": 2.75, "highest_plasma_frequency_eV": 3.3, "resistivity_times_mean_free_path_along_best_axis_1e-16_ohm_m2": 20.0, "resistivity_times_mean_free_path_along_worst_axis_1e-16_ohm_m2": 34.7}, "structure": {"origin_choice": 2, "cell": {"a": 3.492, "c": 5.953}, "sites": [["Ni", "2a", 0.75, 0.25, 0], ["Ni", "2c", 0.25, 0.25, 0.3479], ["Ge", "2c", 0.25, 0.25, 0.7336]], "relaxed_in": "r²SCAN", "starting_structure": "a calculated one from the Alexandria database"}, "ground_state": {"method": "r²SCAN", "program": "dft", "energy_above_hull_meV_per_atom": 25, "magnetic_order": "none"}, "notes_on_the_results": {"notes": ["The plasma frequency is 3.30 eV in the ab plane and 2.75 along c, with a root mean square of 3.13. On their own k-mesh, these sums have 0.29 states per eV and atom at the Fermi level.", "The resistivity times λ is 20.0 × 10⁻¹⁶ Ω m² in the ab plane and 34.7 along c, with a harmonic mean of 23.3.", "The remaining notes are on the crystal's structure and ground state.", "Another structure of this formula, one from the Materials Project in space group Pnma, lies 22 meV per atom below the crystal."]}, "run_times": {"this_property": ["r²SCAN single point with band energies, 3 runs (6 atoms, 576 k-points): from 10 s (bands at 105 k-points) to 20 s (bands at 320 k-points) on 4 vCPUs (AMD EPYC), summing to 46 s.", "BoltzTraP2, band interpolation and Boltzmann transport, 2 runs (6 atoms, 6 bands): 6 s (105 irreducible k-points) and 6 s (252 irreducible k-points) on 4 vCPUs (AMD EPYC).", "Together these used 3.9 vCPU-minutes."]}}